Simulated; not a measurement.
{"formula": "Gd3CdAlS7", "space_group": "P6_3", "property": "band gap and magnetic moments under pressure", "method": {"name": "r²SCAN, from cells of slightly less and more volume with the shape and atoms relaxed, at 0 K", "program": "dft", "known_error": "In our tests of r²SCAN on nine mostly stiff crystals without moments, the gap's dE/d ln V was on average 1.0 eV from the measured one and its dE/dP 7 meV per GPa, though a soft crystal's error per GPa can be many times that, and those tests say nothing of a magnet's slopes."}, "notes": ["The remaining notes are on the crystal's structure and ground state.", "The gap in r²SCAN is typically 20 to 30% too narrow, by our tests.", "r²SCAN can choose the wrong magnetic order, or give one to a crystal that really has none."], "caution": "Some of these results are doubtful; see the notes after them.", "structure": {"cell": {"a": 9.806, "c": 6.263}, "sites": [["Gd", "6c", 0.1525, 0.3818, 0], ["Cd", "2a", 0, 0, 0.316], ["Al", "2b", "1/3", "2/3", 0.4234], ["S", "2b", "1/3", "2/3", 0.7835], ["S", "6c", 0.0957, 0.5734, 0.2683], ["S", "6c", 0.1104, 0.2556, 0.5837]], "relaxed_in": "r²SCAN", "starting_structure": "a calculated one from the Materials Project"}, "values": {"gap_slope_with_pressure_meV_per_GPa": 16.8, "gap_slope_with_log_volume_eV": -0.99, "least_direct_gap_slope_with_log_volume_eV": -1.05, "log_moment_slope_with_log_volume": 0.01, "hydrostatic_bulk_modulus_GPa": 59.0}, "ground_state": {"method": "r²SCAN", "program": "dft", "energy_above_hull_meV_per_atom": 46, "band_gap_eV": 2.54, "magnetic_order": "antiferromagnetic", "kind_of_order_is_decided_in_this_method": false}, "notes_on_the_results": {"notes": ["With 2% less and more volume (steps of 0.02 in ln V), and the shape and atoms relaxed, in the same magnetic order, the pressure changes by +1.25 and −1.11 GPa, which is a bulk modulus of 59.0 GPa. Each 1% of volume changes a by 0.34% and c by 0.32%.", "The r²SCAN gap changes by +20 meV when squeezed and by −20 meV when stretched, so dE/d ln V is −0.99 eV and dE/dP is 16.8 meV per GPa.", "The least direct gap changes by +21 meV when squeezed and by −21 meV when stretched, so its dE/d ln V is −1.05 eV and its dE/dP is 17.9 meV per GPa.", "The integral of the spin density's size, which is 1.79 μB per atom, changes by −0.02% when squeezed and by +0.01% when stretched, so d ln m/d ln V is 0.01.", "A slope of under 1 eV in the volume is within the method's error, so even its sign is unsure.", "The remaining notes are on the crystal's structure and ground state.", "The magnetic order is undecided, since the lowest states are too close to rank with confidence."]}, "run_times": {"this_property": ["r²SCAN relaxation in a fixed cell, 9 runs (24 atoms, 96 k-points, spin-polarised): from 3.7 min (3 steps) to 8.5 min (4 steps) on 16 vCPUs (Intel Xeon), summing to 49 min.", "r²SCAN single point with band energies, 3 runs (24 atoms, 96 k-points, bands at 106 k-points, spin-polarised): 4.2 to 5.0 min each on 16 vCPUs (Intel Xeon), summing to 14 min.", "Together these used 17 vCPU-hours."]}}